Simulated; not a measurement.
{"fragment": "OH", "formula": "HO", "covered_by": "(MeCp)*, 3 in the cell, or 1.6 a nm²", "abbreviations": {"MeCp": "methylcyclopentadienyl, C6H7"}, "face": "Ir(211)", "about": "Part of a network of reactions for the thermal atomic layer deposition of Ir on itself. The slab was cut from the crystal at rev-vdW-DF2's lattice (a = 3.859 Å), and is 8.5 Å thick, with its lowest 50% of atoms held. It has (111) terraces three atoms wide, between (100) steps. In rev-vdW-DF2's tests of this slab with Cl, CO and an adatom, a finer k-mesh than the energies' moved an energy of adsorption by up to 0.008 eV (0.4%), a wider cell (where the site was the same) by 0.009 eV (0.5%), and more held layers by 0.02 eV (1.2%), where the percentages are of those energies' mean size.", "method": "Plane-wave PAW DFT in our DFT code. rev-vdW-DF2 made the structures and vibrations, from starts that learned potentials proposed, and r²SCAN+rVV10, optB88-vdW and RPBE are single points on those structures. optB88-vdW is close kin to rev-vdW-DF2, so their agreement shows little. RPBE has no dispersion, so it binds large fragments too weakly, to the slab and to each other. A star marks what is adsorbed. Energies are electronic, with no zero-point energy unless they say so. PET-MAD ran with D3 dispersion. The slab is Ir120, with its lowest 60 atoms held, in a cell of 1.82 nm² by 25 Å, with a dipole correction. Its k-mesh is 2×2 shifted for structures and 2×2 shifted for energies, which are extrapolated from a Gaussian smearing of 0.2 eV. Each energy had a search for lower electronic states. rev-vdW-DF2's also tested for a magnet, and the other methods have spin only where it found one. In a bond or a structure the slab's atoms are marked (s) and the layer's (l), and z is from the slab's highest atom under the layer alone. Atoms count as bonded within 1.22 times the sum of their covalent radii plus 0.1 Å, and hollows of different stacking aren't told apart. Wavenumbers are with the slab held still, so by the reduced mass the stretch of a bond to one of its atoms is too low, by up to about half where that atom is much the lighter. The layer is held still too, so the stretch of a heavy atom's bond to one of its light atoms can be several times too low. The layer's copies are spectators, and whatever the equation names is added to them. Every structure has that same count, which stay whole on the slab but are arranged anew, and its energy is taken against the layer alone, as its own search arranged it, which needn't be the lowest way. What is added can squeeze the spectators into the rest of a small cell, which can cost more than on a wide face at this coverage. Only a metal atom that is added, bare or in a complex, may bond to spectators, and not if one of its ligands is their like. Any other bond to one counts as another species, and so as another step. Whether such a layer would form, or last at a process's temperature, isn't tested here.", "the_layer_alone_in_rev-vdW-DF2": {"copies_by_their_bonds": {"C to 1 Ir (×5)": 2, "C to 1 Ir (×4)": 1}}, "known_errors": ["Against 9 binding energies of H, O and small molecules on Ru, Rh and Ir, derived from measurements, the mean absolute error was 0.33 eV (29% of the mean size) in rev-vdW-DF2, 0.49 (43%) in r²SCAN+rVV10, 0.33 (29%) in optB88-vdW and 0.29 (25%) in RPBE. In rev-vdW-DF2, all of them were too strong. RPBE's error is mostly that of NH₃ and two alkanes, which it binds too weakly or not at all. In rev-vdW-DF2, 7 differences between them of over 0.2 eV (0.61 on average) were 25% off, and 100% had the right sign. So rev-vdW-DF2 missed our pass mark (0.2 eV and 25%, with differences under 50% off and 85% right in sign). Trends between faces are barely tested. No measured case had a halogen, a precursor or a large ligand, or was on Mo or a compound.", "That check is of clean faces. Among spectators only two values were checked, water's binding among O on Ru and CO's barrier to burning among O on Rh (with 0.44 of a layer, against the measured 0.5), and the mean absolute error was 0.18 eV (20% of the mean size) in rev-vdW-DF2, 0.33 (37%) in r²SCAN+rVV10, 0.18 (21%) in optB88-vdW and 0.27 (30%) in RPBE. These are too few for a pass.", "A lower arrangement may exist. A fragment that is no step's reactant has seldom had such a start.", "Of 161 random states and tops on covered faces, a search twice as long from another seed found one lower by over 0.1 eV for 29 (18%), by 1.12 eV at most, and only a higher one for 25. It found one for 1 of the 2 that had none.", "In 14 random cases with no spin in the narrower cells, VASP's r²SCAN+rVV10 gave the saddles' heights over their two ends within 0.008 eV of this program's on average (1.0% of their mean size), and 0.04 eV at worst."], "search": "The learned potential PET-MAD relaxed 66 starts, and then 32 changes to the lowest. Some were set aside, as it bonded to a spectator (3 starts); a spectator broke up (2 starts). Another learned potential relaxed the lowest again. DFT relaxed 4 of the proposed structures.", "reaction": "H2O(g) → OH* + 0.5 H2(g)", "its_energy_eV": {"covered": {"rev-vdW-DF2": -0.62, "r²SCAN+rVV10": -0.76, "optB88-vdW": -0.65, "RPBE": -0.21, "range": "0.55 eV, 98% of their mean size (0.14 eV without RPBE)", "signs": "agree"}, "clean": {"rev-vdW-DF2": -0.68, "r²SCAN+rVV10": -0.83, "optB88-vdW": -0.71, "RPBE": -0.3}}, "rise_from_the_clean_face_eV": {"rev-vdW-DF2": 0.06, "r²SCAN+rVV10": 0.07, "optB88-vdW": 0.06, "RPBE": 0.09, "range": "0.03 eV, of values near zero (0.01 eV without RPBE)", "signs": "agree"}, "in_rev-vdW-DF2": {"bonded": "O to 2 Ir", "bonded_on_the_clean_face": "O to 2 Ir", "bonds_to_the_slab_Å": {"O1–Ir(s)": [2.12, 2.12]}, "own_bonds_Å": {"O1–H2": 0.98}, "bader_charge_e": -0.44, "bader_charges_e": {"O1": -0.99, "H2": 0.55}, "work_function_eV": {"the_layer_alone": 4.12, "with_it": 4.09}, "wavenumbers_cm-1": "89 268 419 719 762 3588", "to_the_nearest_spectators_Å": ["O1–H(l) 3.90", "O1–C(l) 4.05", "H2–H(l) 4.99"], "structure_Å": "O1 0.00 0.00 1.51; H2 0.94 0.19 1.68; Ir(s) -0.64 1.28 -0.06; Ir(s) -0.10 -1.41 -0.07; H(l) -1.21 -3.66 2.13; C(l) -3.92 -0.78 2.19; H(l) 3.99 4.12 2.11"}, "notes": ["Some of the clean face's values are from a cell of another width."], "run_times": ["a search for a fragment's layers with the learned potential PET-MAD (224 atoms): 5,634 s on 16 vCPUs (AMD EPYC).", "anneals by molecular dynamics, and relaxations with a learned potential, and not DFT (159 atoms): 67 s on one shared H100.", "relaxations with a learned potential, and not DFT, 2 runs (159 to 161 atoms): 1 s each on one shared H100.", "rev-vdW-DF2 relaxation of a slab in our DFT code, 8 runs (159 to 161 atoms): 487 to 920 s each on 16 vCPUs (AMD EPYC, Intel Xeon).", "rev-vdW-DF2 single point on a slab in our DFT code, with a search for lower electronic states, 4 runs (159 to 161 atoms): 77 to 1,492 s each on 16 vCPUs (AMD EPYC, Intel Xeon).", "a search for a fragment's poses with the learned potential PET-MAD (122 atoms): 165 s on 16 vCPUs (Intel Xeon).", "a search for a fragment's poses among spectators with the learned potential PET-MAD (161 atoms): 904 s on 16 vCPUs (Intel Xeon).", "r²SCAN+rVV10 single point on a slab in our DFT code, with a search for lower electronic states, 2 runs (159 to 161 atoms): 339 to 462 s each on 16 vCPUs (AMD EPYC, Intel Xeon).", "optB88-vdW single point on a slab in our DFT code, with a search for lower electronic states, 2 runs (159 to 161 atoms): 116 to 210 s each on 16 vCPUs (Intel Xeon).", "RPBE single point on a slab in our DFT code, with a search for lower electronic states, 2 runs (159 to 161 atoms): 82 to 202 s each on 16 vCPUs (AMD EPYC, Intel Xeon).", "rev-vdW-DF2 force constants of an adsorbate by finite differences in our DFT code (161 atoms): 444 s on 16 vCPUs (AMD EPYC)."]}